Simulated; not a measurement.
{"formula": "CsFeI3", "space_group": "C2/c", "property": "band gap", "method": {"name": "HSE06, without phonons or spin–orbit coupling, but for the values that name the coupling", "program": "dft", "known_error": "In our tests on 44 magnetic insulators of 3d metals, HSE06 missed the measured gap, mostly an edge of absorption, by 0.7 eV on average, and was usually too wide."}, "notes": ["Whether the gap is direct is judged in the zone of the magnetic cell, which is twice as large as the crystal's primitive cell and folds its bands.", "Excitations within a partly filled d shell can absorb light far below this gap.", "That is with the moments along c, and is only an estimate, since a magnet's band edges may be other states in the two methods.", "The remaining notes are on the crystal's structure and ground state.", "r²SCAN+U+rVV10 can choose the wrong magnetic order, or give one to a crystal that really has none.", "With a U, an order of the d orbitals can distort a crystal far more than it really does."], "caution": "The crystal's structure or ground state is in some doubt; see the notes after the results.", "structure": {"cell": {"a": 8.067, "b": 14.073, "c": 6.804, "beta": 90.55}, "sites": [["Cs", "4e", 0, 0.3313, 0.25], ["Fe", "4a", 0, 0, 0], ["I", "4e", 0, 0.8356, 0.25], ["I", "8f", 0.246, 0.0809, 0.2618]], "relaxed_in": "r²SCAN+U+rVV10 (U = 2.5 eV on Fe)", "starting_structure": "a calculated one from the Materials Cloud three-dimensional crystals database, as copied in the data set Massive Atomic Diversity"}, "values": {"band_gap_eV": 3.33, "gap_type": "indirect", "least_direct_gap_eV": 3.46, "band_gap_with_spin_orbit_eV": 3.16, "sizes_of_the_largest_moments_within_atomic_spheres_μB": {"Fe": 3.64}}, "ground_state": {"method": "r²SCAN+U+rVV10", "program": "dft", "energy_above_hull_meV_per_atom": 0, "band_gap_eV": 2.5, "band_gap_with_spin_orbit_eV": 2.33, "magnetic_order": "antiferromagnetic"}, "notes_on_the_results": {"notes": ["The gap with spin–orbit coupling is HSE06's, less the 0.17 eV that the coupling takes from the gap in r²SCAN+U+rVV10 on this structure.", "The remaining notes are on the crystal's structure and ground state.", "The crystal's relaxation began in space group P6_3/mmc with 10 atoms in the primitive cell, and didn't keep that symmetry.", "The ground state's band edges weren't searched for again with spin–orbit coupling, so its gap with that may be too wide."]}, "run_times": {"this_property": ["HSE06 single point with band energies (20 atoms, 12 k-points, bands at 7 k-points, spin-polarised): 76 s on 32 vCPUs (AMD EPYC)."]}}